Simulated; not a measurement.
{"formula": "Pd8Au2In", "space_group": "C2/m", "property": "electric field gradients and quadrupole couplings", "method": {"name": "r²SCAN", "program": "our DFT code", "known_error": "These runs use's own PAW data, which differ from the ground state's."}, "notes": ["The gradients are for atoms at rest. Vzz is the tensor's principal value of largest size. A coupling is the size of eQVzz/h, for the isotope's tabulated quadrupole moment Q (Stone, IAEA, INDC(NDS)-0833, 2021). A site's number counts its element's sites in the structure's order.", "Spin–orbit coupling is left out, which can move the gradients at and beside Au and In. In our tests it moved some heavy elements' by next to nothing, and Bi's in Bi₂Se₃ by over half."], "caution": "Some of these results are doubtful; see the notes after them.", "structure": {"cell": {"a": 14.271, "b": 3.979, "c": 6.352, "beta": 106.26}, "sites": [["Pd", "4i", 0.089, 0, 0.453], ["Pd", "4i", 0.1811, 0, 0.9087], ["Pd", "4i", 0.3648, 0, 0.8211], ["Pd", "4i", 0.4547, 0, 0.2741], ["Au", "4i", 0.2737, 0, 0.3613], ["In", "2a", 0, 0, 0]], "relaxed_in": "r²SCAN", "starting_structure": "a guess, made by putting other elements into another crystal's structure, and relaxing or resizing it with learned potentials"}, "values": {"sites": {"Pd1": {"Vzz_1e21_V_per_m2": 1.26, "asymmetry": 0.48, "isotope": "105Pd", "quadrupole_coupling_size_MHz": 20.1, "highest_NQR_line_MHz": 5.79}, "Pd2": {"Vzz_1e21_V_per_m2": 2.48, "asymmetry": 0.84, "isotope": "105Pd", "quadrupole_coupling_size_MHz": 39.7, "highest_NQR_line_MHz": 10.8}, "Pd3": {"Vzz_1e21_V_per_m2": -2.77, "asymmetry": 0.2, "isotope": "105Pd", "quadrupole_coupling_size_MHz": 44.3, "highest_NQR_line_MHz": 13.2}, "Pd4": {"Vzz_1e21_V_per_m2": 2.15, "asymmetry": 0.9, "isotope": "105Pd", "quadrupole_coupling_size_MHz": 34.3, "highest_NQR_line_MHz": 9.22}, "Au": {"Vzz_1e21_V_per_m2": 0.8, "asymmetry": 0.33, "Vzz_axis": "along b", "isotope": "197Au", "quadrupole_coupling_size_MHz": 10.6, "highest_NQR_line_MHz": 5.37}, "In": {"Vzz_1e21_V_per_m2": -1.03, "asymmetry": 0.04, "isotope": "115In", "quadrupole_coupling_size_MHz": 19.3, "highest_NQR_line_MHz": 3.22}}}, "ground_state": {"method": "r²SCAN", "program": "our DFT code", "energy_above_hull_meV_per_atom": 0, "magnetic_order": "none"}, "notes_on_the_results": {"notes": ["At Au, a coarser mesh of k-points changes the gradient by 14%.", "By Löwdin's projections in our DFT code, Au's d orbitals hold 9.72 electrons, and dxy + dx²−y² − (dxz + dyz)/2 − dz² is −0.01, with z along the axis of Vzz. These counts move charge from anions to cations, so they compare only between sites with like neighbours, and to about 0.03 electron. A positive imbalance makes Vzz more positive, but uneven p orbitals, which aren't counted, often outweigh it.", "The gradient at Pd1, Pd2, Pd3 and Pd4 is what is left of large parts that cancel. In our repeats of gradients over 0.3 × 10²¹ V/m² that passed our other checks, our DFT code's and VASP's sizes differed by over a quarter at 3 of 36 sites of Pd.", "The gradient at Au is less sure than the known error says. Those of linear gold(I) were 11 to 38% too small, and those of square-planar gold(III) up to 1.9 mm/s off, most of all where the measured one is near zero.", "At Pd1, Pd2, Pd3, Pd4 and In, a coarser mesh of k-points may change the gradient by up to a quarter, or by 0.04 × 10²¹ V/m² where it is small.", "Where the asymmetry is near 1, Vzz's sign and axis say little."]}, "run_times": {"this_property": ["Our DFT code, r²SCAN single point with electric field gradients (11 atoms, 1,250 k-points): 68 s on 16 vCPUs (Intel Xeon).", "Our DFT code, r²SCAN single point with electric field gradients on a coarser k-mesh as a check (11 atoms, 560 k-points): 97 s on 4 vCPUs (Intel Xeon).", "Our DFT code, r²SCAN single point (11 atoms, 560 k-points): 23 s on 16 vCPUs (AMD EPYC).", "Together these used 31 vCPU-minutes."]}}